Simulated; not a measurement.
{"formula": "TlGaTe2", "space_group": "I4/mcm", "property": "the elastic constants, and the bulk, shear and Young's moduli, in HSE06", "method": {"name": "small strains in HSE06, starting from the crystal as relaxed in HSE06", "program": "dft", "run_in": "HSE06", "as_run": ["The DFT code strained the relaxed crystal in HSE06. Its stresses are corrected for a coarse k-mesh by runs of r²SCAN."], "in_general": "The crystal is relaxed in HSE06, with D3 dispersion if its ground state is in HSE06+D3 or has layers, chains or molecules, and strained slightly along each independent direction, in its magnetic order. Each cell's atoms are relaxed on a coarse k-mesh, and r²SCAN's change of stress on a fine one corrects for that, except in magnetic, correlated or nearly gapless insulators. The moduli are Hill's means at 0 K. The DFT code relaxes the crystal and each strained cell's atoms, and gives the stresses. Our own scripts combine them and fit the constants."}, "notes": ["The DFT code strained the relaxed crystal in HSE06. Its stresses are corrected for a coarse k-mesh by runs of r²SCAN."], "values": {"bulk_modulus_in_HSE06_in_GPa": 23, "shear_modulus_in_HSE06_in_GPa": 13, "Young's_modulus_in_HSE06_in_GPa": 33}, "structure": {"cell": {"a": 8.589, "c": 6.885}, "sites": [["Tl", "4a", 0, 0, 0.25], ["Ga", "4b", 0, 0.5, 0.25], ["Te", "8h", 0.1661, 0.6661, 0]], "relaxed_in": "HSE06", "starting_structure": "a measured one from the Crystallography Open Database"}, "notes_on_the_results": {"notes": ["Elastic constants in GPa (atoms relaxed under strains of about 1%, x along a and y in the plane of a and b): C₁₁ = 34.4, C₁₂ = 15.3, C₁₃ = 11.5, C₃₃ = 64.7, C₄₄ = 13.0, C₆₆ = 11.2.", "A polycrystal, by Hill's mean: bulk modulus 22.7 GPa, shear modulus 13.2 GPa, Young's modulus 33.2 GPa, Poisson's ratio 0.26.", "Held at the hybrid's lattice and not its own, and with its atoms relaxed, r²SCAN gives a bulk modulus of 25.4 GPa and a shear modulus of 14.4 GPa."]}, "run_times": {"this_calculation": ["r²SCAN relaxation in a fixed cell for the elastic constants, 5 runs (8 atoms, 192 k-points): from 21 s (3 steps) to 1.9 min (4 steps) on 4 vCPUs, summing to 4.7 min.", "HSE06 relaxation in a fixed cell for the elastic constants, 4 runs (8 atoms, 45 k-points): from 14 s (3 steps) to 29 s (4 steps) on 16 vCPUs (AMD EPYC), summing to 76 s.", "r²SCAN single point for the elastic constants, 8 runs (8 atoms): from 4 s (45 k-points) to 18 s (192 k-points) on 4 vCPUs (Intel Xeon), summing to 88 s.", "Together these used 45 vCPU-minutes."]}}